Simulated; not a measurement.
{"formula": "C3H10Br3HgN", "space_group": "P2_1/c", "property": "band gap", "method": {"name": "HSE06, without phonons or spin–orbit coupling, but for the values that name the coupling", "program": "dft", "known_error": ""}, "notes": ["The change that spin–orbit coupling makes to the gap is from HSE06 made self-consistent with it.", "Coordinates of k are in the reciprocal axes of the conventional cell."], "values": {"band_gap_eV": 3.78, "gap_type": "indirect, but nearly direct", "valence_top_at": "zone-boundary point k = (0.5, 0, 0)", "conduction_bottom_at": "Γ", "least_direct_gap_eV": 3.79, "least_direct_gap_at": "Γ", "band_gap_with_spin_orbit_eV": 3.72, "gap_type_with_spin_orbit": "direct, or nearly so", "least_direct_gap_with_spin_orbit_eV": 3.72}, "structure": {"cell": {"a": 8.563, "b": 14.456, "c": 7.96, "beta": 88.33}, "sites": [["N", "4e", 0.2325, 0.0462, 0.2325], ["H", "4e", 0.0702, 0.1125, 0.396], ["H", "4e", 0.1457, 0.1661, 0.1175], ["H", "4e", 0.1482, 0.0072, 0.1757], ["H", "4e", 0.1468, 0.0057, 0.472], ["H", "4e", 0.2654, 0.1072, 0.4684], ["H", "4e", 0.3056, 0.1122, 0.0075], ["H", "4e", 0.3382, 0.1759, 0.1956], ["H", "4e", 0.3554, 0.5704, 0.8181], ["H", "4e", 0.4075, 0.5331, 0.6105], ["H", "4e", 0.47, 0.0322, 0.2875], ["Hg", "4e", 0.2283, 0.7105, 0.382], ["C", "4e", 0.1738, 0.0696, 0.4052], ["C", "4e", 0.2574, 0.1315, 0.1303], ["C", "4e", 0.3773, 0.5106, 0.7378], ["Br", "4e", 0.0376, 0.676, 0.7382], ["Br", "4e", 0.175, 0.5383, 0.3304], ["Br", "4e", 0.4449, 0.7205, 0.0638]], "relaxed_in": "r²SCAN+rVV10", "starting_structure": "a calculated one from the Materials Project"}, "ground_state": {"method": "r²SCAN+rVV10", "program": "dft", "energy_above_hull_meV_per_atom": 70, "band_gap_eV": 3.02, "band_gap_with_spin_orbit_eV": 2.97, "magnetic_order": "none"}, "run_times": {"this_property": ["HSE06 single point with band energies, 2 runs (72 atoms): 17 s (4 k-points, bands at 1 k-point) and 47 s (6 k-points, bands at 6 k-points) on 32 vCPUs (AMD EPYC).", "HSE06+SOC single point with band energies (72 atoms, 4 k-points, bands at 1 k-point): 80 s on 32 vCPUs (AMD EPYC).", "Together these used 77 vCPU-minutes."]}}